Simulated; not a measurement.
{"formula": "LiY(BH4)4", "space_group": "P-42m", "property": "spin–orbit splittings at the band edges", "method": {"name": "r²SCAN with spin–orbit coupling", "program": "dft", "known_error": "In our tests on 11 semiconductors with no atom heavier than tellurium, r²SCAN's split-off energies were typically 5% under the measured ones (in Carrier and Wei, arXiv:cond-mat/0403409), while its gaps are usually too narrow, and its spin splittings have had only one test against measurement (Sakano et al., arXiv:1205.3005)."}, "notes": ["The bands, and so the gap, were made self-consistent with spin–orbit coupling, with no atom moved.", "Coordinates of k are in the reciprocal axes of the conventional cell.", "The remaining notes are on the crystal's structure and ground state.", "The gap in r²SCAN+rVV10 is typically 20 to 30% too narrow, by our tests."], "structure": {"cell": {"a": 6.127, "c": 5.538}, "sites": [["Li", "1a", 0, 0, 0], ["Y", "1d", 0.5, 0.5, 0], ["B", "4n", 0.2517, 0.2517, 0.2197], ["H", "4n", 0.131, 0.131, 0.3258], ["H", "4n", 0.2344, 0.2344, 0.9974], ["H", "8o", 0.2131, 0.4442, 0.2664]], "relaxed_in": "r²SCAN+rVV10", "starting_structure": "a calculated one from the Materials Project"}, "values": {"r²SCAN_gap_without_the_coupling_eV": 6.07, "r²SCAN_gap_with_the_coupling_eV": 6.05, "valence_top_at": "M", "conduction_bottom_at": "near k = (0.12, 0.12, 0)", "valence_spin_splitting_meV": 0, "valence_spin_splitting_coefficient_α_eV_Å": "under 0.05", "conduction_spin_splitting_meV": 32}, "ground_state": {"method": "r²SCAN+rVV10", "program": "dft", "energy_above_hull_meV_per_atom": 15, "magnetic_order": "none"}, "notes_on_the_results": {"notes": ["Without the coupling, neither edge is a threefold level that lies clear of the other bands, so no split-off energy is given.", "Spins at the valence edge: the band's two branches lie within 1 meV of each other. Near M they have no splitting that is linear in k, or one with a coefficient under 0.05 eV Å.", "Spins at the conduction edge: the band's two branches lie 32 meV apart. The edge lies 0.181 Å⁻¹ from Γ, where time reversal makes them meet, and 45 meV lower than the band there. That is more than the splitting, so the edge has been moved by something else, and no linear coefficient describes it. Close to Γ the band's branches part by 2αk, with α of 0.15 eV Å across [0 0 1] and next to nothing along it, which doesn't count as the edge's."]}, "run_times": {"this_property": ["r²SCAN single point, 2 runs (22 atoms): 9 s (48 k-points) and 15 s (180 k-points) on 4 vCPUs (AMD EPYC).", "r²SCAN single point with band energies (22 atoms, 48 k-points, bands at 55 k-points): 6 s on 16 vCPUs (AMD EPYC).", "r²SCAN single point with band energies, 2 runs (22 atoms, 48 k-points): 10 s (bands at 23 k-points) and 12 s (bands at 30 k-points) on 4 vCPUs (AMD EPYC).", "r²SCAN+SOC single point with band energies (22 atoms, 48 k-points, with a search for the band edges over many further k-points): 15 s on 16 vCPUs (AMD EPYC).", "Together these used 8.7 vCPU-minutes."]}}